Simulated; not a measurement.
{"formula": "CoSn3", "space_group": "I4_1/acd", "property": "orbital make-up of the electronic states", "method": {"name": "r²SCAN, with Löwdin's projections of the states", "program": "our DFT code", "known_error": "In our tests on 61 crystals, our DFT code and VASP agreed within 0.05 eV on a centre and 1 point on a share nine times in ten, but another choice of orbitals often changes a share by 10 to 60% of itself, and typically moves a centre by 0.1 eV, or by 0.3 for an early metal's d and 0.7 for a metal's p."}, "notes": ["Our DFT code projects the states on free atoms' orbitals, made orthogonal by Löwdin's method, and our own script averages over energy, so counts and shares are approximate.", "A shell's centre is the mean energy of the middle 80% of its filled states, over all its element's atoms, and its marks are the means around their 10% and 90% points. Its count includes its share of the bonds, so a formally empty shell has one too.", "Energies are from the Fermi level, and states are counted down to −12 eV, or −17 for Sn 5s and Sn 5p. A shell may have gaps between its marks, so its centre is a mean and needn't be a level. Weight in a distant band can pull a mark far out, and the centre too.", "Densities of states are of both spins, and are converged to about 5%, except beside narrow peaks and in dips. Those at the Fermi level are averaged over about 0.1 eV, so beside a steep edge they take in its tail.", "The rest of the states lies in shells that aren't named, such as most elements' outer s, or in no orbital, as between the atoms. Most metals' empty p shells aren't projected on, so their neighbours' counts and shares take in part of that weight.", "These states are calculated without spin–orbit coupling, which would split Sn 5p.", "The remaining notes are on the crystal's structure and ground state.", "r²SCAN puts the magnetic metals Cr, Fe and Co too low in energy beside many of their compounds, so one that has been made can seem unstable, most of all where that element is among its competing phases. r²SCAN puts grey tin, the reference for Sn, about 0.1 eV per atom too far below white tin, the metal (against the real difference in Mehl et al., arXiv:2010.07168). So a metal's formation energy can be about 0.1 eV too high for each Sn atom, as our fit to measured intermetallics also finds, with a wide scatter. That changes its energy above the hull only where elemental Sn is a competing phase.", "r²SCAN can give a metal moments that are too large, or that the real one lacks, and can choose the wrong order."], "structure": {"origin_choice": 2, "cell": {"a": 6.268, "c": 34.27}, "sites": [["Co", "16d", 0, 0.25, 0.3355], ["Sn", "16f", 0.162, 0.412, 0.125], ["Sn", "32g", 0.199, 0.0522, 0.0424]], "relaxed_in": "r²SCAN", "starting_structure": "a calculated one from the Materials Project"}, "values": {"filled_shells": {"Co 3d": {"electrons_per_atom": 8.0, "centre_eV": -1.82, "lower_mark_eV": -3.4, "upper_mark_eV": -0.7}, "Sn 5s": {"electrons_per_atom": 1.5, "centre_eV": -7.22, "lower_mark_eV": -10.5, "upper_mark_eV": -2.6}, "Sn 5p": {"electrons_per_atom": 2.5, "centre_eV": -3.63, "lower_mark_eV": -8.7, "upper_mark_eV": -0.8}}, "states_at_the_fermi_level_per_eV_per_atom": 0.31, "mean_states_per_eV_per_atom_in_ranges_from_the_fermi_level": {"−1.5 to 0 eV": 0.84, "−0.3 to 0 eV": 0.32, "0 to 0.3 eV": 0.38, "0 to 1.5 eV": 0.45}, "shares_at_the_fermi_level_percent": {"Co 3d": 45, "Sn 5p": 39, "Sn 5s": 12, "the rest": 4}, "states_at_the_fermi_level_per_eV_per_atom_of_its_element": {"Co 3d": 0.55, "Sn 5s": 0.047, "Sn 5p": 0.16}}, "ground_state": {"method": "r²SCAN", "program": "our DFT code", "energy_above_hull_meV_per_atom": 91, "magnetic_order": "antiferromagnetic"}, "notes_on_the_results": {"notes": ["Within 1.5 eV of the Fermi level the density of states, per eV and atom and averaged over about 0.1 eV, is highest (1.43) at −0.95 eV. Within 1.5 eV of the Fermi level it is lowest (0.28) at −0.05 eV."]}, "run_times": {"this_property": ["Our DFT code, r²SCAN single point with density of states (32 atoms, 6×6×6 k-mesh, 11×11×11 k-mesh for the density of states, spin-polarised): 10 min on 16 vCPUs (AMD EPYC)."]}}